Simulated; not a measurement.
{"formula": "Y6Rh5Au", "space_group": "Cmmm", "property": "plasma frequency and Fermi velocity", "method": {"name": "r²SCAN", "program": "The DFT code and BoltzTraP2 26.3.1", "known_error": "In our tests on 28 metals, its plasma frequencies missed the measured ones by 13% in the median and were mostly too high, most of all in the magnets Fe and FeSn, at 1.7 and 2.6 times the measured."}, "notes": ["BoltzTraP2 interpolated the bands from 2498 irreducible k-points. The sums over the Fermi surface are at 300 K, without spin–orbit coupling. The plasma frequency is Drude's, unscreened. All electrons are taken to have one mean free path λ, which isn't calculated. Correlations that make electrons heavier are left out."], "structure": {"cell": {"a": 4.878, "b": 14.622, "c": 6.883}, "sites": [["Y", "4k", 0, 0, 0.2433], ["Y", "8n", 0, 0.3306, 0.2475], ["Rh", "2b", 0.5, 0, 0], ["Rh", "4i", 0, 0.1664, 0], ["Rh", "4j", 0, 0.1674, 0.5], ["Au", "2c", 0.5, 0, 0.5]], "relaxed_in": "r²SCAN", "starting_structure": "a calculated one from the Alexandria database"}, "values": {"plasma_frequency_eV": 4.68, "rms_fermi_velocity_1e5_m_per_s": 5.64, "resistivity_times_mean_free_path_1e-16_ohm_m2": 14.2, "lowest_plasma_frequency_eV": 4.26, "highest_plasma_frequency_eV": 4.95, "resistivity_times_mean_free_path_along_best_axis_1e-16_ohm_m2": 13.1, "resistivity_times_mean_free_path_along_worst_axis_1e-16_ohm_m2": 15.4}, "ground_state": {"method": "r²SCAN", "program": "dft", "energy_above_hull_meV_per_atom": 20, "magnetic_order": "none"}, "notes_on_the_results": {"notes": ["The plasma frequency is 4.95 eV along a, 4.79 along b and 4.26 along c, with a root mean square of 4.68. On their own k-mesh, these sums have 0.54 states per eV and atom at the Fermi level.", "The resistivity times λ is 13.1 × 10⁻¹⁶ Ω m² along a, 14.2 along b and 15.4 along c, with a harmonic mean of 14.2."]}, "run_times": {"this_property": ["r²SCAN single point with band energies, 12 runs (12 atoms, 200 k-points): from 10 s (bands at 70 k-points) to 36 s (bands at 833 k-points) on 16 vCPUs, summing to 4.8 min.", "BoltzTraP2, band interpolation and Boltzmann transport, 5 runs (12 atoms): from 5 s (7 bands, 70 irreducible k-points) to 37 s (9 bands, 2,498 irreducible k-points) on 4 vCPUs, summing to 62 s.", "Together these used 81 vCPU-minutes."]}}